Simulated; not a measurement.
{"formula": "AcCrPuO6", "space_group": "P-31c", "property": "magnetic ground state among collinear orders", "method": {"name": "r²SCAN", "program": "dft", "known_error": "On compounds of Ce, Yb and the actinides in our tests, it told rightly whether a magnet has a net moment or is an antiferromagnet in 29 of 41, and gave moments to 30 of 43 that have no magnetic order."}, "notes": ["The moments are spins alone, and a site's is that within a sphere whose radius is about 0.4 of its atom's shortest bond.", "The values with spin–orbit coupling rest on a further run, with no atom moved and the spins started along c. All the others leave it out. A small change in an actinide's spin doesn't show that the coupling matters little.", "A partly filled 5f shell has several states in r²SCAN, and a calculation can end in one that is up to 0.1 eV per atom above the lowest, with another gap and another ranking of the magnetic orders.", "The moments on plutonium are the spins alone, without the orbital moment, which opposes the spin and is usually as large or larger. The real moments on plutonium, and their order, may be quite different, or they may vanish.", "r²SCAN puts the filled 5f levels of plutonium too high and the empty ones too low, so the real gap may be much wider than r²SCAN's, as it was by 1.5 to 2 eV in our tests of three dioxides.", "With spin–orbit coupling a gap in r²SCAN is usually too narrow, so it needn't be nearer the real one than the gap without."], "caution": "Some of these results are doubtful; see the notes after them.", "values": {"magnetic_order": "ferromagnetic", "kind_of_order_is_decided_in_this_method": false, "net_moment_μB_per_formula_unit": 5.0, "magnetisation_T": 0.44, "site_moments_μB": {"Cr": 2.21, "Pu": 2.35, "O": -0.07}, "with_spin_orbit": {"sizes_of_spin_moments_μB": {"Cr": 2.22, "Pu": 2.17}, "net_spin_moment_μB_per_formula_unit": 4.9}, "without_it_on_the_same_k_points": {"sizes_of_spin_moments_μB": {"Cr": 2.21, "Pu": 2.35}, "net_spin_moment_μB_per_formula_unit": 5.0}, "list_of_orders": [{"order": "parallel spins", "energy_meV_per_magnetic_atom": 0}, {"order": "spins opposed in none of the Cr–Pu pairs at 3.07 Å and half at 5.43 Å", "energy_meV_per_magnetic_atom": 0.6}, {"order": "spins opposed in 1/3 of the Cr–Pu pairs at 3.07 Å and none at 5.43 Å", "energy_meV_per_magnetic_atom": 31}, {"order": "spins opposed in 1/3 of the Cr–Pu pairs at 3.07 Å and half at 5.43 Å", "energy_meV_per_magnetic_atom": 31}, {"order": "spins opposed in all of the Cr–Pu pairs at 3.07 Å and none at 5.43 Å", "energy_meV_per_magnetic_atom": 123}, {"order": "Cr opposed to Pu (spins opposed in all of the Cr–Pu pairs at 3.07 Å and all at 5.43 Å)", "energy_meV_per_magnetic_atom": 125}]}, "structure": {"cell": {"a": 5.321, "c": 10.864}, "sites": [["Cr", "2c", "1/3", "2/3", 0.25], ["Ac", "2b", 0, 0, 0], ["Pu", "2d", "2/3", "1/3", 0.25], ["O", "12i", 0.0154, 0.3755, 0.1473]], "relaxed_in": "r²SCAN", "starting_structure": "a calculated one from the Alexandria database"}, "ground_state": {"method": "r²SCAN", "program": "dft", "energy_above_hull_meV_per_atom": 164}, "notes_on_the_results": {"notes": ["By their coarse meshes of k-points, the list's energies can be several meV off.", "The magnetic order is undecided, since the lowest states are too close to rank with confidence. One of them has opposed spins and no net moment, and the values are for another.", "This is the lowest state found from 15 collinear starts. The list's distances and energies, per Cr or Pu atom, are from rougher runs with fewer k-points, on the structure relaxed from parallel spins. With the full k-points, and relaxed only where that promised a gain, the best other state lies 0.6 meV per Cr or Pu atom higher. The gap depends on the order: in r²SCAN and on the same k-points, another state, with opposed spins and no net moment, has a gap that is 0.06 eV wider. The list leaves out further states, from +31 up.", "A run with spin–orbit coupling can settle in several states, so it was started both afresh and from the saved density of a run without the coupling. The start from the density gives the values with the coupling, since it ended 39 meV per Pu atom below the fresh start, which had no gap, or one under 0.05 eV. A further start, from very small moments on Pu, ended no lower. These starts can't rule out a still lower state. Each run that read the density was on the DFT code, and its time includes a repeat of the run that saved it."]}}